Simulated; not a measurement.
{"formula": "SrRh4Bi12", "space_group": "Im-3", "property": "relaxed structure and formation energy", "method": {"name": "r²SCAN+rVV10", "program": "dft"}, "notes": ["A learned potential took the relaxation's first steps, and DFT finished it. No distortion of lower symmetry was looked for, except any that an order of spins or orbitals brings, so the crystal may be unstable against one.", "The hull is built from a list of measured and predicted phases of these elements, in the same method. Most of those were relaxed by a learned potential and then loosely by DFT, which in a few left the potential's cell as it was.", "In our tests the cohesive energies of 22 transition metals missed by 0.4 eV per atom on average, and a compound carries its elements' errors in proportion.", "Without spin–orbit coupling, which lowers free atoms of Tl, Pb, Bi and Po, the cohesive energy is too high.", "The states at the Fermi level are averaged over about 0.1 eV.", "The formation energy is relative to fcc Sr (ferromagnetic in r²SCAN+rVV10, unlike the real metal; the moments lower that metal by about 8 meV per Sr atom), fcc Rh and rhombohedral Bi.", "Our list of phases has no other structure of this formula, so none was compared."], "structure": {"cell": {"a": 9.738}, "sites": [["Sr", "2a", 0, 0, 0], ["Rh", "8c", 0.25, 0.25, 0.25], ["Bi", "24g", 0, 0.1593, 0.3366]], "relaxed_in": "r²SCAN+rVV10", "before_relaxation": {"source": "a calculated one from the Alexandria database", "space_group": "Im-3", "cell": {"a": 9.862}, "sites": [["Sr", "2a", 0, 0, 0], ["Rh", "8c", 0.25, 0.25, 0.25], ["Bi", "24g", 0, 0.1599, 0.3364]]}}, "values": {"formation_energy_eV_per_atom": -0.292, "energy_above_hull_meV_per_atom": 0, "cohesive_energy_eV_per_atom": 3.57, "band_gap_eV": 0.0, "states_at_fermi_level_per_eV_per_atom": 0.45, "unenhanced_sommerfeld_coefficient_mJ_per_K2_per_mol_of_atoms": 1.06, "density_g_per_cm3": 10.81, "volume_Å3_per_atom": 27.16, "magnetic_order": "none", "formation_energy_with_spin_orbit_eV_per_atom": -0.237, "band_gap_with_spin_orbit_eV": 0.0, "states_at_fermi_level_with_spin_orbit_per_eV_per_atom": 0.47, "dimensions_of_bonding": 3, "is_polar": false, "nearest_neighbours_Å": {"Rh–Bi": 2.72, "Sr–Bi": 3.63}, "neighbours": {"Sr": "12 Bi at 3.63 Å [distorted icosahedron]", "Rh": "6 Bi at 2.72 Å [octahedron, angles 85 to 95°]", "Bi": "2 Rh at 2.72 Å (127° apart), 2 Bi at 3.10 and 3.18 Å and 1 Sr at 3.63 Å"}, "lowest_mixture_of_other_formulas": [{"formula": "RhBi2", "space_group": "P2_1/c", "share_of_atoms": 0.706, "formation_energy_eV_per_atom": -0.232, "structure_is_from": "the Materials Project"}, {"formula": "SrBi2", "space_group": "P2_1/m", "share_of_atoms": 0.176, "formation_energy_eV_per_atom": -0.726, "structure_is_by_analogy": true}, {"formula": "Bi", "share_of_atoms": 0.118}], "energy_above_that_mixture_meV_per_atom": 0}, "notes_on_the_results": {"notes": ["The values with spin–orbit coupling rest on a further run, with no atom moved. All the others leave it out. In our tests on four compounds of Pb, formation energies lay 0.12 eV per atom below measured enthalpies on average without the coupling, and 0.03 below with it. The coupling's change in the states at the Fermi level is only rough, above all near a band's edge, since its tetrahedra aren't corrected for the bands' curvature.", "The relaxed crystal is itself among the listed phases, one from Alexandria.", "No lower state came from starting with parallel or opposed spins."], "on_the_method": {"known_error": "On compounds with a large volume per atom in our tests, it missed measured formation enthalpies by 0.06 eV per atom and volumes by 1.7% on average. Its competing phases and elements may have used any of our builds. Put on one zero, their energies agreed within 0.13 meV per atom in nine of ten, but about one magnetic run in fifty ended in another state."}}, "run_times": {"relaxation_and_ground_state": ["The learned potential PET-MAD, first guess at the structure, which DFT may not use (17 atoms): 16 s on 4 vCPUs (AMD EPYC).", "r²SCAN+rVV10 single point, 6 runs (17 atoms): from 19 s (3×3×3 k-mesh, spin-polarised) to 54 s (5×5×5 k-mesh, spin-polarised, light settings) on 4 vCPUs (Intel Xeon), summing to 2.9 min.", "r²SCAN+rVV10 single point, 3 runs (spin-polarised, light settings): from 15 s (17 atoms, 5×5×5 k-mesh) to 22 s (34 atoms, 54 k-points) on 16 vCPUs, summing to 54 s.", "r²SCAN+rVV10 relaxation (17 atoms, 5×5×5 k-mesh, 5 steps): 23 s on 4 vCPUs (AMD EPYC 9R45).", "r²SCAN+rVV10 single point with band energies (17 atoms, 5×5×5 k-mesh, bands at 35 k-points): 27 s on 4 vCPUs (AMD EPYC 9R45).", "r²SCAN+rVV10 single point with density of states (17 atoms, 4×4×4 k-mesh, 8×8×8 k-mesh for the density of states): 34 s on 4 vCPUs (Intel Xeon 6975P-C).", "r²SCAN+rVV10+SOC single point with density of states (17 atoms, 4×4×4 k-mesh, 8×8×8 k-mesh for the density of states): 29 s on 16 vCPUs (Intel Xeon 6975P-C).", "Together these used 40 vCPU-minutes."]}}